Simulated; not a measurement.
{"formula": "Mg3ReH7", "space_group": "P6_3/mmc", "property": "electronic permittivity and Born charges", "method": {"name": "HSE06 perturbation theory, with the ions held, on the structure from r²SCAN", "program": "dft", "known_error": "In our tests of HSE06 on 19 crystals without moments, the electronic permittivity was typically 2% from the measured one, and at worst 35% too low."}, "notes": ["The indices and the reflectance, at normal incidence, hold well below the gap and above the vibrations, and the polarisability is by Clausius and Mossotti's relation. A single permittivity is a mean over directions, and the single index and the reflectance follow from the mean electronic permittivity. The principal indices are listed lowest first, and the birefringence is their spread.", "Tensors have x along a and y in the plane of a and b, and a Born tensor is that of the atom at its site's listed position, with a row for each direction of the field. An element's sites are numbered in the structure's order.", "The values leave out spin–orbit coupling.", "The remaining notes are on the crystal's structure and ground state.", "The gap in r²SCAN is typically 20 to 30% too narrow, by our tests."], "caution": "Some of these results are doubtful; see the notes after them.", "structure": {"cell": {"a": 4.822, "c": 10.553}, "sites": [["Mg", "2b", 0, 0, 0.25], ["Mg", "4f", "1/3", "2/3", 0.0686], ["Re", "2a", 0, 0, 0], ["H", "2c", "1/3", "2/3", 0.25], ["H", "12k", 0.1685, 0.337, 0.5981]], "relaxed_in": "r²SCAN", "starting_structure": "a calculated one from the Materials Project"}, "values": {"electronic_permittivity": 4.49, "refractive_index": 2.12, "principal_refractive_indices": [2.076, 2.139, 2.139], "birefringence": 0.063, "reflectance_below_the_gap": 0.129, "electronic_polarisability_Å3_per_formula_unit": 13.6, "electronic_permittivity_tensor": [[4.58, 0, 0], [0, 4.58, 0], [0, 0, 4.31]], "born_charges_e": [{"site": "Mg1", "mean": 1.95, "tensor": [[1.49, 0, 0], [0, 1.49, 0], [0, 0, 2.87]]}, {"site": "Mg2", "mean": 2.01, "tensor": [[2.27, 0, 0], [0, 2.27, 0], [0, 0, 1.49]]}, {"site": "Re", "mean": -4.4, "tensor": [[-4.72, 0, 0], [0, -4.72, 0], [0, 0, -3.76]]}, {"site": "H1", "mean": -1.08, "tensor": [[-0.89, 0, 0], [0, -0.89, 0], [0, 0, -1.45]]}, {"site": "H2", "mean": -0.08, "tensor": [[0.24, 0, 0], [0, -0.38, -0.38], [0, -0.38, -0.11]]}]}, "ground_state": {"method": "r²SCAN", "program": "dft", "energy_above_hull_meV_per_atom": 0, "magnetic_order": "none"}, "notes_on_the_results": {"notes": ["The structure's stability wasn't tested in HSE06. In r²SCAN a vibration at Γ is imaginary, at 119i cm⁻¹."]}, "run_times": {"this_property": ["HSE06 single point (22 atoms, 18 k-points): 5 s on 16 vCPUs (AMD EPYC).", "HSE06 DFPT permittivity and Born charges with their ground state (22 atoms, 18 k-points, further k-points of its own for the field's response): 41 s on 16 vCPUs (Intel Xeon).", "Together these used 12 vCPU-minutes."]}}